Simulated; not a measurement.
{"formula": "Y2AuSn", "space_group": "Amm2", "property": "Mössbauer parameters", "of": {"nucleus": "197Au"}, "method": {"name": "r²SCAN", "program": "dft", "known_error": "Those of linear gold(I) were 11 to 38% too small, and those of square-planar gold(III) up to 1.9 mm/s off, most of all where the measured one is near zero."}, "notes": ["Spin–orbit coupling is left out, which can move the gradients at and beside Au and Sn. In our tests it moved some heavy elements' by next to nothing, and Bi's in Bi₂Se₃ by over half.", "The line was fitted to shifts from −1.47 to +2.45 mm/s, so one outside that range may be further off."], "values": {"sites": {"Au": {"isomer_shift_mm_per_s": null, "quadrupole_splitting_mm_per_s": -1.05, "Vzz_1e21_V_per_m2": -9.1, "asymmetry": 0.73, "Vzz_axis": "along c (towards a neighbouring Y)"}}}, "structure": {"cell": {"a": 4.394, "b": 4.221, "c": 11.234}, "sites": [["Y", "2a", 0, 0, 0], ["Y", "2b", 0.5, 0, 0.2804], ["Au", "2a", 0, 0, 0.7341], ["Sn", "2b", 0.5, 0, 0.562]], "relaxed_in": "r²SCAN", "starting_structure": "a calculated one from the Open Quantum Materials Database"}, "ground_state": {"method": "r²SCAN", "program": "dft", "energy_above_hull_meV_per_atom": 17, "magnetic_order": "none"}, "notes_on_the_results": {"notes": ["The parameters are for atoms at rest. Velocities are for the γ ray of 77.3 keV. The splitting has the sign of eQVzz, for the ground level's tabulated quadrupole moment Q of +547 mb (Stone, IAEA, INDC(NDS)-0833, 2021).", "At Au the isomer shift comes out as +5.92 mm/s.", "By Löwdin's projections in the DFT code, Au's d orbitals hold 9.56 electrons, and dxy + dx²−y² − (dxz + dyz)/2 − dz² is +0.02, with z along the axis of Vzz. These counts move charge from anions to cations, so they compare only between sites with like neighbours, and to about 0.03 electron. A positive imbalance makes Vzz more positive, but uneven p orbitals, which aren't counted, often outweigh it.", "The isomer shift is against a source in Pt, from the density at the nucleus by a straight line that is fitted to the measured shifts of 12 sites. It misses those by nearly a fifth of their range, so the shift isn't given as a value."]}, "run_times": {"this_property": ["r²SCAN single point with electric field gradients (4 atoms, 9,600 k-points): 3.0 min on 4 vCPUs (Intel Xeon).", "r²SCAN single point with electric field gradients on a coarser k-mesh as a check (4 atoms, 3,900 k-points): 89 s on 4 vCPUs (Intel Xeon).", "r²SCAN single point (4 atoms, 2,112 k-points): 55 s on 4 vCPUs (AMD EPYC).", "Together these used 22 vCPU-minutes."]}}